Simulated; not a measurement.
{"formula": "V2MoO8", "space_group": "Cmm2", "property": "quasiparticle band gap", "method": {"name": "G₀W₀ from r²SCAN with the DFT code's correction for the incomplete basis, without phonons or spin–orbit coupling, but for the values that name the coupling", "program": "The DFT code, with the basis correction from", "known_error": "In our tests on 28 compounds of Ti, V or Cr, G₀W₀ from r²SCAN with the basis correction and the self-energy's diagonal alone missed 9 measured band gaps by 0.3 eV on average (by 6% in the median) and by 0.9 at worst, and was too wide in 7 and too narrow in 2. It lay from 0.27 eV below to 2.61 eV above the 19 measured optical gaps, which excitons can lower, and differed from them by 32% in the median. Spin–orbit coupling was included in 24 of those tests."}, "notes": ["For the gap with spin–orbit coupling, each band edge is moved as the coupling moves it in r²SCAN.", "Coordinates of k are in the reciprocal axes of the conventional cell.", "The remaining notes are on the crystal's structure and ground state.", "A real form can lie above another if it is made at high pressure or temperature. DFT can also misrank two forms, as r²SCAN puts rutile above anatase, and hcp Co above bcc."], "values": {"band_gap_eV": 2.03, "gap_type": "indirect", "valence_top_at": "zone-boundary point k = (0.5, 0.5, 0.5)", "conduction_bottom_at": "Γ", "least_direct_gap_eV": 2.48, "least_direct_gap_at": "zone-boundary point k = (0, 1, 0.5)", "numerical_error_eV": 0.25, "quasiparticle_weight_at_valence_top": 0.71, "quasiparticle_weight_at_conduction_bottom": 0.74, "gap_between_the_same_states_in_r²SCAN_eV": 1.18, "gap_between_the_same_states_with_bare_exchange_eV": 11.5, "band_gap_with_spin_orbit_eV": 2.03, "least_direct_gap_with_spin_orbit_eV": 2.48}, "structure": {"cell": {"a": 3.641, "b": 19.144, "c": 4.062}, "sites": [["V", "4e", 0, 0.1878, 0], ["Mo", "2a", 0, 0, 0.0238], ["O", "2a", 0, 0, 0.6062], ["O", "2b", 0, 0.5, 0.1215], ["O", "4e", 0, 0.0978, 0.0993], ["O", "4e", 0, 0.1869, 0.6101], ["O", "4e", 0, 0.291, 0.0839]], "relaxed_in": "r²SCAN+rVV10", "starting_structure": "a calculated one from the Materials Project"}, "ground_state": {"method": "r²SCAN+rVV10", "program": "dft", "energy_above_hull_meV_per_atom": 44, "band_gap_eV": 1.16, "magnetic_order": "none"}, "notes_on_the_results": {"notes": ["G₀W₀ starts from r²SCAN without rVV10, whose gap on this structure is 1.16 eV.", "On 160 k-points, with the screening and the empty bands cut off at 100 eV, G₀W₀'s gap is an unconverged 2.10 eV between the final edge states. Extrapolating the mesh, from 72 and 160 points, changes that by −0.01 eV. The DFT code's own correction for the incomplete basis, taken from two further runs on that finer mesh, one without it and one with it and with the program's own choice of bands and screening cutoff, changes it by −0.06 eV. The numerical error is about ±0.25 eV, mostly from the basis. The basis's share of that error isn't measured for this crystal, but is taken as 40% of the correction, and at least 0.25 eV.", "The compact d levels of V converge very slowly with the basis in GW, so where they form a band edge, the gap rests on the DFT code's correction for that basis, and may be off by a few tenths of an eV. Its accuracy isn't established for V, where the error may be larger.", "Spin–orbit coupling changes r²SCAN's gap by under 0.02 eV.", "As is usual, this G₀W₀ takes only the self-energy's diagonal, and linearises the quasiparticle equation. The weights Z are from the runs without the basis correction.", "The DFT code gives the quasiparticle levels and their correction for the basis, and our own scripts extrapolate them in k-points and interpolate them onto a denser mesh of k-points.", "The remaining notes are on the crystal's structure and ground state.", "Another structure of this formula, one from the Materials Project in space group Cm, lies 17 meV per atom below the crystal."]}, "run_times": {"this_property": ["G₀W₀@r²SCAN quasiparticle energies with their ground state, 2 runs (11 atoms, 365 bands, 100 eV screening cutoff): 17 s (72 k-points) and 57 s (160 k-points) on 16 vCPUs (AMD EPYC).", "r²SCAN+rVV10 single point with band energies, 2 runs (11 atoms, 80 k-points): 8 s (bands at 2 k-points) and 15 s (bands at 48 k-points) on 4 vCPUs (Intel Xeon 6975P-C).", "G₀W₀@r²SCAN quasiparticle energies without the basis correction, with their ground state (11 atoms, 160 k-points, 365 bands, 100 eV screening cutoff): 6.0 min on 4 vCPUs (Intel Xeon).", "G₀W₀@r²SCAN quasiparticle energies with the basis correction, with their ground state (11 atoms, 160 k-points, 237 bands, 100 eV screening cutoff): 6.2 min on 4 vCPUs (Intel Xeon).", "r²SCAN single point (11 atoms, 80 k-points): 5 s on 4 vCPUs (Intel Xeon 6975P-C).", "r²SCAN single point (11 atoms, 320 k-points): 5 s on 16 vCPUs (AMD EPYC).", "r²SCAN single point with band energies, 4 runs (11 atoms, 80 k-points): from 5 s (bands at 1 k-point) to 12 s (bands at 96 k-points) on 4 vCPUs, summing to 36 s.", "r²SCAN+SOC single point with band energies (11 atoms, 80 k-points, with a search for the band edges over many further k-points): 3 s on one H100 GPU.", "Together these used 74 vCPU-minutes and 3 s of an H100."]}}